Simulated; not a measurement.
{"formula": "MgRh3Sn2", "space_group": "Cmmm", "property": "electric field gradients and quadrupole couplings", "method": {"name": "r²SCAN", "program": "dft", "known_error": "In our tests on 74 crystals, 83 quadrupole couplings of various elements lay typically 10% from the measured ones, and within 25% four times in five, though small ones can be far off."}, "notes": ["The gradients are for atoms at rest. Vzz is the tensor's principal value of largest size. A coupling is the size of eQVzz/h, for the isotope's tabulated quadrupole moment Q (Stone, IAEA, INDC(NDS)-0833, 2021). A site's number counts its element's sites in the structure's order.", "Spin–orbit coupling is left out, which can move the gradients at and beside Sn. In our tests it moved some heavy elements' by next to nothing, and Bi's in Bi₂Se₃ by over half."], "caution": "Some of these results are doubtful; see the notes after them.", "structure": {"cell": {"a": 4.301, "b": 12.975, "c": 3.454}, "sites": [["Mg", "2a", 0, 0, 0], ["Rh", "2c", 0.5, 0, 0.5], ["Rh", "4j", 0, 0.1722, 0.5], ["Sn", "4i", 0, 0.3403, 0]], "relaxed_in": "r²SCAN", "starting_structure": "a calculated one from the Alexandria database"}, "values": {"sites": {"Mg": {"Vzz_1e21_V_per_m2": -0.98, "asymmetry": 0.41, "Vzz_axis": "along c", "isotope": "25Mg", "quadrupole_coupling_size_MHz": 4.74, "highest_NQR_line_MHz": 1.38}, "Rh1": {"Vzz_1e21_V_per_m2": -2.92, "asymmetry": 0.53}, "Rh2": {"Vzz_1e21_V_per_m2": 3.51, "asymmetry": 0.39}, "Sn": {"Vzz_1e21_V_per_m2": -2.33, "asymmetry": 0.05}}}, "ground_state": {"method": "r²SCAN", "program": "dft", "energy_above_hull_meV_per_atom": 68, "magnetic_order": "none"}, "notes_on_the_results": {"notes": ["At Rh1, Rh2 and Sn, a coarser mesh of k-points may change the gradient by up to a quarter, or by 0.04 × 10²¹ V/m² where it is small."]}, "run_times": {"this_property": ["r²SCAN single point with electric field gradients (6 atoms, 4,200 k-points): 18 s on 16 vCPUs (AMD EPYC).", "r²SCAN single point with electric field gradients (6 atoms, 1,920 k-points): 30 s on 4 vCPUs (AMD EPYC).", "Together these used 6.8 vCPU-minutes."]}}